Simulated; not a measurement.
{"formula": "Ba2PdGa7", "space_group": "P-4m2", "property": "orbital make-up of the electronic states", "method": {"name": "r²SCAN, with Löwdin's projections of the states", "program": "our DFT code", "known_error": "In our tests on 61 crystals, our DFT code and VASP agreed within 0.05 eV on a centre and 1 point on a share nine times in ten, but another choice of orbitals often changes a share by 10 to 60% of itself, and typically moves a centre by 0.1 eV, or by 0.3 for an early metal's d and 0.7 for a metal's p."}, "notes": ["Our DFT code projects the states on free atoms' orbitals, made orthogonal by Löwdin's method, and our own script averages over energy, so counts and shares are approximate.", "A shell's centre is the mean energy of the middle 80% of its filled states, over all its element's atoms, and its marks are the means around their 10% and 90% points. Its count includes its share of the bonds, so a formally empty shell has one too.", "Energies are from the Fermi level, and states are counted down to −12 eV, or −17 for Ba 5p, Ga 4s and Ga 4p. A shell may have gaps between its marks, so its centre is a mean and needn't be a level. Weight in a distant band can pull a mark far out, and the centre too.", "Densities of states are of both spins, and are converged to about 5%, except beside narrow peaks and in dips. Those at the Fermi level are averaged over about 0.1 eV, so beside a steep edge they take in its tail.", "The rest of the states lies in shells that aren't named, such as most elements' outer s, or in no orbital, as between the atoms. Most metals' empty p shells aren't projected on, so their neighbours' counts and shares take in part of that weight.", "The empty d shell of Ba is projected on for the shares, and not for the counts.", "The d shell of Ba is wide enough to take in part of the neighbours' states, so its weight at the Fermi level can be too high.", "These states are calculated without spin–orbit coupling, which would split Ba 5p."], "values": {"filled_shells": {"Ba 5p": {"electrons_per_atom": 5.9, "centre_eV": -13.54, "lower_mark_eV": -13.7, "upper_mark_eV": -12.2}, "Pd 4d": {"electrons_per_atom": 9.4, "centre_eV": -3.01, "lower_mark_eV": -4.1, "upper_mark_eV": -1.8}, "Ga 4s": {"electrons_per_atom": 1.1, "centre_eV": -6.36, "lower_mark_eV": -9.2, "upper_mark_eV": -2.2}, "Ga 4p": {"electrons_per_atom": 2.3, "centre_eV": -3.11, "lower_mark_eV": -8.6, "upper_mark_eV": -0.6}}, "states_at_the_fermi_level_per_eV_per_atom": 0.47, "mean_states_per_eV_per_atom_in_ranges_from_the_fermi_level": {"−1.5 to 0 eV": 0.42, "−0.3 to 0 eV": 0.4, "0 to 0.3 eV": 0.42, "0 to 1.5 eV": 0.31}, "shares_at_the_fermi_level_percent": {"Ga 4p": 56, "Ba 5d": 24, "Ga 4s": 8, "Pd 4d": 7, "the rest": 7}, "states_at_the_fermi_level_per_eV_per_atom_of_its_element": {"Ba 5d": 0.55, "Pd 4d": 0.32, "Ga 4s": 0.05, "Ga 4p": 0.37}}, "structure": {"cell": {"a": 4.538, "c": 10.712}, "sites": [["Ba", "2g", 0, 0.5, 0.2484], ["Pd", "1a", 0, 0, 0], ["Ga", "1b", 0.5, 0.5, 0], ["Ga", "1c", 0.5, 0.5, 0.5], ["Ga", "1d", 0, 0, 0.5], ["Ga", "2g", 0, 0.5, 0.6315], ["Ga", "2g", 0, 0.5, 0.882]], "relaxed_in": "r²SCAN", "starting_structure": "a calculated one from the Alexandria database"}, "ground_state": {"method": "r²SCAN", "program": "our DFT code", "energy_above_hull_meV_per_atom": 22, "magnetic_order": "none"}, "notes_on_the_results": {"notes": ["Within 1.5 eV of the Fermi level the density of states, per eV and atom and averaged over about 0.1 eV, is highest (0.63) at the lower end of that range. Within 1.5 eV of the Fermi level it is lowest (0.18) at +0.90 eV."]}, "run_times": {"this_property": ["Our DFT code, r²SCAN single point with density of states, 2 runs (10 atoms, 256 k-points, 1,350-point k-mesh for the density of states): 33 to 35 s each on 16 vCPUs (AMD EPYC).", "Of these, the runs added for the analysis of the shells (methods run: r²SCAN) used 9.3 vCPU-minutes.", "Of these, the runs added for the analysis of the Fermi level (methods run: r²SCAN) used 8.8 vCPU-minutes.", "A calculation may also rest on runs that weren't added for it."]}}